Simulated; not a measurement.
{"formula": "Ho2RhSi3", "space_group": "P6_3/mmc", "property": "plasma frequency and Fermi velocity", "method": {"name": "r²SCAN", "program": "Our DFT code and BoltzTraP2 26.3.1", "known_error": "In our tests on 28 metals, its plasma frequencies missed the measured ones by 13% in the median and were mostly too high, most of all in the magnets Fe and FeSn, at 1.7 and 2.6 times the measured."}, "notes": ["BoltzTraP2 interpolated the bands from 270 irreducible k-points. The sums over the Fermi surface are at 300 K, without spin–orbit coupling. The plasma frequency is Drude's, unscreened. All electrons are taken to have one mean free path λ, which isn't calculated. Correlations that make electrons heavier are left out.", "The remaining notes are on the crystal's structure and ground state.", "A measured crystal that otherwise matches it is reported with a distortion to a lower symmetry, which the calculated one lacks.", "The crystal's relaxation began in space group P-62c with 24 atoms in the primitive cell, and ended within 0.03 Å of the higher symmetry of space group P6_3/mmc.", "Ho is calculated as trivalent, with its 4f electrons held in the core, so their moment and levels are left out. Its PAW file is pslibrary's, regenerated with an added f projector that was set by agreement with VASP."], "values": {"plasma_frequency_eV": 2.79, "rms_fermi_velocity_1e5_m_per_s": 4.83, "resistivity_times_mean_free_path_1e-16_ohm_m2": 33.0, "lowest_plasma_frequency_eV": 2.77, "highest_plasma_frequency_eV": 2.8, "resistivity_times_mean_free_path_along_best_axis_1e-16_ohm_m2": 30.0, "resistivity_times_mean_free_path_along_worst_axis_1e-16_ohm_m2": 34.8}, "structure": {"cell": {"a": 8.115, "c": 7.847}, "sites": [["Ho", "2b", 0, 0, 0.25], ["Ho", "6h", 0.4921, 0.9842, 0.25], ["Rh", "4f", "1/3", "2/3", 0.5311], ["Si", "12k", 0.167, 0.334, 0.5003]], "relaxed_in": "r²SCAN", "starting_structure": "a measured one from the Crystallography Open Database"}, "ground_state": {"method": "r²SCAN", "program": "our DFT code", "energy_above_hull_meV_per_atom": 0, "magnetic_order_without_4f_moments": "none"}, "notes_on_the_results": {"notes": ["The plasma frequency is 2.80 eV in the ab plane and 2.77 along c, with a root mean square of 2.79. On their own k-mesh, these sums have 0.24 states per eV and atom at the Fermi level.", "The resistivity times λ is 34.8 × 10⁻¹⁶ Ω m² in the ab plane and 30.0 along c, with a harmonic mean of 33.0."]}, "run_times": {"this_property": ["Our DFT code, r²SCAN single point with band energies, 7 runs (24 atoms, 5×5×5 k-mesh): from 12 s (bands at 28 k-points) to 52 s (bands at 320 k-points) on 16 vCPUs (AMD EPYC), summing to 3.9 min.", "BoltzTraP2, band interpolation and Boltzmann transport, 4 runs (24 atoms, 7 bands): from 3 s (28 irreducible k-points) to 4 s (270 irreducible k-points) on 4 vCPUs (AMD EPYC), summing to 15 s.", "Together these used 63 vCPU-minutes."]}}